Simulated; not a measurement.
{"formula": "KNiCl3", "space_group": "P6_3cm", "property": "band gap and magnetic moments under pressure", "method": {"name": "r²SCAN+U (U = 2.4 eV on Ni), from cells of slightly less and more volume with the shape and atoms relaxed, at 0 K", "program": "dft", "known_error": "In our tests of r²SCAN on nine mostly stiff crystals without moments, the gap's dE/d ln V was on average 1.0 eV from the measured one and its dE/dP 7 meV per GPa, though a soft crystal's error per GPa can be many times that, and those tests say nothing of a magnet's slopes."}, "notes": ["The remaining notes are on the crystal's structure and ground state.", "In our tests on five chlorides and bromides, the gap in r²SCAN with a U was up to 1.5 eV too narrow.", "r²SCAN+U can choose the wrong magnetic order, or give one to a crystal that really has none."], "caution": "Some of these results are doubtful; see the notes after them.", "values": {"gap_slope_with_pressure_meV_per_GPa": -29.9, "gap_slope_with_log_volume_eV": 0.62, "least_direct_gap_slope_with_log_volume_eV": 0.69, "log_moment_slope_with_log_volume": 0.04, "hydrostatic_bulk_modulus_GPa": 20.9}, "structure": {"cell": {"a": 11.813, "c": 5.988}, "sites": [["K", "6c", 0.3355, 0, 0], ["Ni", "2a", 0, 0, 0.1587], ["Ni", "4b", "1/3", "2/3", 0.3157], ["Cl", "6c", 0.1604, 0, 0.4058], ["Cl", "12d", 0.1737, 0.5056, 0.5677]], "relaxed_in": "r²SCAN+U (U = 2.4 eV on Ni)", "starting_structure": "a measured one from the Crystallography Open Database"}, "ground_state": {"method": "r²SCAN+U", "program": "dft", "energy_above_hull_meV_per_atom": 0, "band_gap_eV": 3.41, "magnetic_order": "antiferromagnetic"}, "notes_on_the_results": {"notes": ["With 2% less and more volume (steps of 0.02 in ln V), and the shape and atoms relaxed, in the same magnetic order, the pressure changes by +0.44 and −0.39 GPa, which is a bulk modulus of 20.9 GPa. Each 1% of volume changes a by 0.38% and c by 0.23%.", "The r²SCAN+U gap changes by −13 meV when squeezed and by +12 meV when stretched, so dE/d ln V is 0.62 eV and dE/dP is −29.9 meV per GPa.", "The least direct gap changes by −14 meV when squeezed and by +13 meV when stretched, so its dE/d ln V is 0.69 eV and its dE/dP is −33.0 meV per GPa.", "The integral of the spin density's size, which is 0.39 μB per atom, changes by −0.07% when squeezed and by +0.07% when stretched, so d ln m/d ln V is 0.04.", "A slope of under 1 eV in the volume is within the method's error, so even its sign is unsure.", "The remaining notes are on the crystal's structure and ground state.", "In rougher runs, whose k-points may differ, another magnetic order lies only 2.3 meV per Ni above the one that is given, and has a gap in r²SCAN+U that is about 0.3 eV narrower."]}, "run_times": {"this_property": ["r²SCAN+U relaxation in a fixed cell, 5 runs (30 atoms, 112 k-points, spin-polarised): from 58 s (1 step) to 3.6 min (4 steps) on 16 vCPUs (AMD EPYC), summing to 12 min.", "r²SCAN+U single point with band energies, 3 runs (30 atoms, 112 k-points, bands at 27 k-points, spin-polarised): 69 to 74 s each on 16 vCPUs (AMD EPYC), summing to 3.6 min.", "Together these used 4.0 vCPU-hours."]}}